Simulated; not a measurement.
{"material": "amorphous Sc₀.₇Ga₀.₃O₁.₅ on 4H-SiC", "family": "amorphous insulators on GaN and silicon carbide", "design": {"channel": "4H-SiC", "host": "Sc", "guest": "Ga", "share": 0.3, "nitrogen": 0}, "what": "one periodic stack of amorphous Sc₀.₇Ga₀.₃O₁.₅ and 4H-SiC(0001), with two interfaces", "formula": "Ga12Sc28C120H24O72Si120", "method": "Quenched from the melt with the learned potential PET-MAD, and partly relaxed in r²SCAN with the channel's inner planes held. The barriers use this stack's line-up, HSE06 edges for the channel, and dielectric-dependent PBE0 edges for the vibrating glass. The channel is two mirrored halves, whose backs are capped with hydrogen and face each other across a gap.", "check_against_measurements": {"summary": "Barriers for holes were compared with 18 photoemission values from three groups, mostly of simple oxides on GaN. A change of insulator within one group's values was 0.63 eV off, against 1.03 eV for predicting no change, but among the metal oxides alone it was hardly better than predicting no change. Barriers for electrons failed the same check (1.6 eV off, no better than no change), and oxynitrides, the interface's own dipole and the other properties are unchecked.", "properties": {"barrier for holes": {"bar": "missed, with an error in a change of 0.63 eV, where 0.5 was allowed and predicting no change gives 1.03", "least_change_taken_as_resolved": "0.65 eV"}}, "failed": {"barrier for electrons": "an error in a change of 1.63 eV, against a bar of 0.50 and 1.60 for predicting no change"}}, "known_limit": "Against 12 measured cases on GaN and SiC, ten of this method's conduction edges were within about 0.8 eV, as often high as low. MgO's was about 3 eV too low, and that of an oxide of Al and Ti 1.5 eV too high. So a change in the barrier for electrons between insulators was no better than predicting none.", "caveats": ["By our own rule, a cell is partly crystallised if its cations' strongest Bragg peak is over half a perfect crystal's. Glassy ones have 0.15 to 0.4 of it, and some lie between.", "The hybrid's gaps of these glasses can miss those of real films by about 2 eV either way. Silica's is 9.9 eV against a measured 8.9 (Afanas'ev and Stesmans, 2000), and MgO's barriers on GaN are 2.3 eV for holes and 0.1 for electrons, against a measured 1.2 and 2.8 (Supardan and colleagues, 2019)."], "quench_ps": 13.8, "partly_crystallised": false, "strongest_bragg_peak_of_the_cations": 0.318, "barriers_ev": {"electrons": 0.451, "holes": 2.119}, "r2scan_gap_at_one_k_point_ev": 2.986, "largest_force_left_ev_angstrom": 0.083, "structure_from_learned_potential": {"lattice_angstrom": [[9.228, 5.328, 0.0], [-9.228, 5.328, 0.0], [0.0, 0.0, 43.55]], "sites_fractional": [["Si", 0.999, 0.5032, 0.6288], ["Si", 0.1675, 0.8367, 0.6291], ["Si", 0.9989, 0.0014, 0.6286], ["Si", 0.1677, 0.3367, 0.629], ["Si", 0.3356, 0.6708, 0.6305], ["Si", 0.3354, 0.1724, 0.6293], ["Si", 0.5015, 0.5063, 0.6293], ["Si", 0.6665, 0.8369, 0.6298], ["Si", 0.5011, 0.0041, 0.6302], ["Si", 0.6663, 0.3352, 0.6298], ["Si", 0.835, 0.6696, 0.6292], ["Si", 0.8336, 0.1681, 0.6283], ["C", 0.1683, 0.6697, 0.6155], ["C", 0.3353, 0.0046, 0.6153], ["C", 0.1679, 0.1701, 0.6149], ["C", 0.3339, 0.5036, 0.6152], ["C", 0.5002, 0.8372, 0.6153], ["C", 0.5011, 0.3381, 0.6153], ["C", 0.6674, 0.6711, 0.6151], ["C", 0.8321, 0.0013, 0.6147], ["C", 0.6666, 0.1688, 0.6152], ["C", 0.8319, 0.5007, 0.6146], ["C", 0.0014, 0.8356, 0.6144], ["C", 0.0006, 0.3353, 0.6146], ["Si", 0.1671, 0.6673, 0.5718], ["Si", 0.3337, 0.0008, 0.5717], ["Si", 0.1671, 0.1673, 0.5715], ["Si", 0.3334, 0.5008, 0.5716], ["Si", 0.4999, 0.834, 0.5718], ["Si", 0.5002, 0.3343, 0.5716], ["Si", 0.6666, 0.6675, 0.5717], ["Si", 0.8327, 0.9998, 0.5714], ["Si", 0.6664, 0.1669, 0.5716], ["Si", 0.8328, 0.4998, 0.5715], ["Si", 0.0003, 0.8335, 0.5714], ["Si", 0.0001, 0.3335, 0.5713], ["C", 0.1667, 0.5, 0.5571], ["C", 0.3333, 0.8333, 0.5571], ["C", 0.1667, 1.0, 0.5571], ["C", 0.3333, 0.3333, 0.5571], ["C", 0.5, 0.6667, 0.5571], ["C", 0.5, 0.1667, 0.5571], ["C", 0.6667, 0.5, 0.5571], ["C", 0.8333, 0.8333, 0.5571], ["C", 0.6667, 1.0, 0.5571], ["C", 0.8333, 0.3333, 0.5571], ["C", 0.0, 0.6667, 0.5571], ["C", 0.0, 0.1667, 0.5571], ["Si", 0.1667, 0.5, 0.5136], ["Si", 0.3333, 0.8333, 0.5136], ["Si", 0.1667, 1.0, 0.5136], ["Si", 0.3333, 0.3333, 0.5136], ["Si", 0.5, 0.6667, 0.5136], ["Si", 0.5, 0.1667, 0.5136], ["Si", 0.6667, 0.5, 0.5136], ["Si", 0.8333, 0.8333, 0.5136], ["Si", 0.6667, 1.0, 0.5136], ["Si", 0.8333, 0.3333, 0.5136], ["Si", 0.0, 0.6667, 0.5136], ["Si", 0.0, 0.1667, 0.5136], ["C", 0.1667, 0.6667, 0.4991], ["C", 0.3333, 0.0, 0.4991], ["C", 0.1667, 0.1667, 0.4991], ["C", 0.3333, 0.5, 0.4991], ["C", 0.5, 0.8333, 0.4991], ["C", 0.5, 0.3333, 0.4991], ["C", 0.6667, 0.6667, 0.4991], ["C", 0.8333, 0.0, 0.4991], ["C", 0.6667, 0.1667, 0.4991], ["C", 0.8333, 0.5, 0.4991], ["C", 0.0, 0.8333, 0.4991], ["C", 0.0, 0.3333, 0.4991], ["Si", 0.1667, 0.6667, 0.4558], ["Si", 0.3333, 0.0, 0.4558], ["Si", 0.1667, 0.1667, 0.4558], ["Si", 0.3333, 0.5, 0.4558], ["Si", 0.5, 0.8333, 0.4558], ["Si", 0.5, 0.3333, 0.4558], ["Si", 0.6667, 0.6667, 0.4558], ["Si", 0.8333, 0.0, 0.4558], ["Si", 0.6667, 0.1667, 0.4558], ["Si", 0.8333, 0.5, 0.4558], ["Si", 0.0, 0.8333, 0.4558], ["Si", 0.0, 0.3333, 0.4558], ["C", 1.0, 0.5, 0.4415], ["C", 0.1667, 0.8333, 0.4415], ["C", 0.0, 0.0, 0.4415], ["C", 0.1667, 0.3333, 0.4415], ["C", 0.3333, 0.6667, 0.4415], ["C", 0.3333, 0.1667, 0.4415], ["C", 0.5, 0.5, 0.4415], ["C", 0.6667, 0.8333, 0.4415], ["C", 0.5, 1.0, 0.4415], ["C", 0.6667, 0.3333, 0.4415], ["C", 0.8333, 0.6667, 0.4415], ["C", 0.8333, 0.1667, 0.4415], ["Si", 1.0, 0.5, 0.398], ["Si", 0.1667, 0.8333, 0.398], ["Si", 0.0, 0.0, 0.398], ["Si", 0.1667, 0.3333, 0.398], ["Si", 0.3333, 0.6667, 0.398], ["Si", 0.3333, 0.1667, 0.398], ["Si", 0.5, 0.5, 0.398], ["Si", 0.6667, 0.8333, 0.398], ["Si", 0.5, 1.0, 0.398], ["Si", 0.6667, 0.3333, 0.398], ["Si", 0.8333, 0.6667, 0.398], ["Si", 0.8333, 0.1667, 0.398], ["C", 0.1667, 0.6667, 0.3835], ["C", 0.3333, 0.0, 0.3835], ["C", 0.1667, 0.1667, 0.3835], ["C", 0.3333, 0.5, 0.3835], ["C", 0.5, 0.8333, 0.3835], ["C", 0.5, 0.3333, 0.3835], ["C", 0.6667, 0.6667, 0.3835], ["C", 0.8333, 0.0, 0.3835], ["C", 0.6667, 0.1667, 0.3835], ["C", 0.8333, 0.5, 0.3835], ["C", 0.0, 0.8333, 0.3835], ["C", 0.0, 0.3333, 0.3835], ["H", 0.1667, 0.6667, 0.3589], ["H", 0.3333, 0.0, 0.3589], ["H", 0.1667, 0.1667, 0.3589], ["H", 0.3333, 0.5, 0.3589], ["H", 0.5, 0.8333, 0.3589], ["H", 0.5, 0.3333, 0.3589], ["H", 0.6667, 0.6667, 0.3589], ["H", 0.8333, 0.0, 0.3589], ["H", 0.6667, 0.1667, 0.3589], ["H", 0.8333, 0.5, 0.3589], ["H", 0.0, 0.8333, 0.3589], ["H", 0.0, 0.3333, 0.3589], ["Si", 0.0029, 0.499, 0.9999], ["Si", 0.1678, 0.8313, 1.0], ["Si", 0.9999, 0.9999, 0.0015], ["Si", 0.1674, 0.3325, 0.0], ["Si", 0.3368, 0.6682, 0.0006], ["Si", 0.3332, 0.165, 0.9992], ["Si", 0.4994, 0.4991, 0.9985], ["Si", 0.6684, 0.8323, 0.9992], ["Si", 0.5024, 0.9998, 0.9996], ["Si", 0.6676, 0.3345, 0.9988], ["Si", 0.8335, 0.6663, 0.9992], ["Si", 0.8355, 0.1666, 0.0001], ["C", 0.1682, 0.6663, 0.0143], ["C", 0.3348, 0.9989, 0.0138], ["C", 0.1681, 0.1669, 0.0147], ["C", 0.3342, 0.4996, 0.0139], ["C", 0.5031, 0.8344, 0.0144], ["C", 0.5002, 0.3327, 0.0133], ["C", 0.6661, 0.6655, 0.0138], ["C", 0.8328, 0.9992, 0.0144], ["C", 0.6682, 0.1678, 0.0136], ["C", 0.8351, 0.4996, 0.0136], ["C", 0.0012, 0.8324, 0.0143], ["C", 0.001, 0.3323, 0.0145], ["Si", 0.1668, 0.6667, 0.0578], ["Si", 0.3336, 0.9999, 0.0575], ["Si", 0.1672, 0.167, 0.0579], ["Si", 0.3337, 0.4999, 0.0576], ["Si", 0.5007, 0.8336, 0.0577], ["Si", 0.5001, 0.3334, 0.0572], ["Si", 0.6663, 0.6664, 0.0573], ["Si", 0.8329, 0.9997, 0.0579], ["Si", 0.6668, 0.1671, 0.0575], ["Si", 0.8334, 0.4998, 0.0573], ["Si", 0.0001, 0.8329, 0.0578], ["Si", 0.0001, 0.3331, 0.0579], ["C", 0.1667, 0.5, 0.0721], ["C", 0.3333, 0.8333, 0.0721], ["C", 0.1667, 1.0, 0.0721], ["C", 0.3333, 0.3333, 0.0721], ["C", 0.5, 0.6667, 0.0721], ["C", 0.5, 0.1667, 0.0721], ["C", 0.6667, 0.5, 0.0721], ["C", 0.8333, 0.8333, 0.0721], ["C", 0.6667, 1.0, 0.0721], ["C", 0.8333, 0.3333, 0.0721], ["C", 0.0, 0.6667, 0.0721], ["C", 0.0, 0.1667, 0.0721], ["Si", 0.1667, 0.5, 0.1156], ["Si", 0.3333, 0.8333, 0.1156], ["Si", 0.1667, 1.0, 0.1156], ["Si", 0.3333, 0.3333, 0.1156], ["Si", 0.5, 0.6667, 0.1156], ["Si", 0.5, 0.1667, 0.1156], ["Si", 0.6667, 0.5, 0.1156], ["Si", 0.8333, 0.8333, 0.1156], ["Si", 0.6667, 1.0, 0.1156], ["Si", 0.8333, 0.3333, 0.1156], ["Si", 0.0, 0.6667, 0.1156], ["Si", 0.0, 0.1667, 0.1156], ["C", 0.1667, 0.6667, 0.1301], ["C", 0.3333, 0.0, 0.1301], ["C", 0.1667, 0.1667, 0.1301], ["C", 0.3333, 0.5, 0.1301], ["C", 0.5, 0.8333, 0.1301], ["C", 0.5, 0.3333, 0.1301], ["C", 0.6667, 0.6667, 0.1301], ["C", 0.8333, 0.0, 0.1301], ["C", 0.6667, 0.1667, 0.1301], ["C", 0.8333, 0.5, 0.1301], ["C", 0.0, 0.8333, 0.1301], ["C", 0.0, 0.3333, 0.1301], ["Si", 0.1667, 0.6667, 0.1735], ["Si", 0.3333, 0.0, 0.1735], ["Si", 0.1667, 0.1667, 0.1735], ["Si", 0.3333, 0.5, 0.1735], ["Si", 0.5, 0.8333, 0.1735], ["Si", 0.5, 0.3333, 0.1735], ["Si", 0.6667, 0.6667, 0.1735], ["Si", 0.8333, 0.0, 0.1735], ["Si", 0.6667, 0.1667, 0.1735], ["Si", 0.8333, 0.5, 0.1735], ["Si", 0.0, 0.8333, 0.1735], ["Si", 0.0, 0.3333, 0.1735], ["C", 1.0, 0.5, 0.1878], ["C", 0.1667, 0.8333, 0.1878], ["C", 0.0, 0.0, 0.1878], ["C", 0.1667, 0.3333, 0.1878], ["C", 0.3333, 0.6667, 0.1878], ["C", 0.3333, 0.1667, 0.1878], ["C", 0.5, 0.5, 0.1878], ["C", 0.6667, 0.8333, 0.1878], ["C", 0.5, 1.0, 0.1878], ["C", 0.6667, 0.3333, 0.1878], ["C", 0.8333, 0.6667, 0.1878], ["C", 0.8333, 0.1667, 0.1878], ["Si", 1.0, 0.5, 0.2313], ["Si", 0.1667, 0.8333, 0.2313], ["Si", 0.0, 0.0, 0.2313], ["Si", 0.1667, 0.3333, 0.2313], ["Si", 0.3333, 0.6667, 0.2313], ["Si", 0.3333, 0.1667, 0.2313], ["Si", 0.5, 0.5, 0.2313], ["Si", 0.6667, 0.8333, 0.2313], ["Si", 0.5, 1.0, 0.2313], ["Si", 0.6667, 0.3333, 0.2313], ["Si", 0.8333, 0.6667, 0.2313], ["Si", 0.8333, 0.1667, 0.2313], ["C", 0.1667, 0.6667, 0.2457], ["C", 0.3333, 0.0, 0.2457], ["C", 0.1667, 0.1667, 0.2457], ["C", 0.3333, 0.5, 0.2457], ["C", 0.5, 0.8333, 0.2457], ["C", 0.5, 0.3333, 0.2457], ["C", 0.6667, 0.6667, 0.2457], ["C", 0.8333, 0.0, 0.2457], ["C", 0.6667, 0.1667, 0.2457], ["C", 0.8333, 0.5, 0.2457], ["C", 0.0, 0.8333, 0.2457], ["C", 0.0, 0.3333, 0.2457], ["H", 0.1667, 0.6667, 0.2703], ["H", 0.3333, 0.0, 0.2703], ["H", 0.1667, 0.1667, 0.2703], ["H", 0.3333, 0.5, 0.2703], ["H", 0.5, 0.8333, 0.2703], ["H", 0.5, 0.3333, 0.2703], ["H", 0.6667, 0.6667, 0.2703], ["H", 0.8333, 0.0, 0.2703], ["H", 0.6667, 0.1667, 0.2703], ["H", 0.8333, 0.5, 0.2703], ["H", 0.0, 0.8333, 0.2703], ["H", 0.0, 0.3333, 0.2703], ["O", 0.1647, 0.3418, 0.6674], ["O", 0.7939, 0.6286, 0.8967], ["Ga", 0.1624, 0.9941, 0.9452], ["Sc", 0.5267, 0.0466, 0.7622], ["O", 0.1316, 0.7402, 0.8945], ["Ga", 0.1021, 0.5568, 0.8145], ["O", 0.1636, 0.3334, 0.9621], ["Sc", 0.9795, 0.7981, 0.8785], ["O", 0.9816, 0.1783, 0.9065], ["O", 0.031, 0.2319, 0.8421], ["O", 0.436, 0.1301, 0.8411], ["Sc", 0.1485, 0.0025, 0.6908], ["O", 0.306, 0.2804, 0.8388], ["O", 0.9957, 0.4961, 0.6661], ["O", 0.837, 0.747, 0.7705], ["O", 0.8426, 0.1707, 0.9619], ["O", 0.0001, 0.0019, 0.6655], ["O", 0.5024, 0.8334, 0.719], ["O", 0.5127, 0.4754, 0.9005], ["Sc", 0.8491, 0.3547, 0.7552], ["O", 0.0296, 0.8762, 0.7262], ["O", 0.4948, 0.4928, 0.9605], ["O", 0.9926, 0.2911, 0.7813], ["O", 0.4392, 0.8516, 0.7832], ["O", 0.1249, 0.9545, 0.8487], ["Ga", 0.8357, 0.83, 0.7333], ["O", 0.6682, 0.9801, 0.9117], ["Ga", 0.5209, 0.6818, 0.6936], ["Sc", 0.6788, 0.5154, 0.9347], ["Sc", 0.6702, 0.1781, 0.9321], ["O", 0.9524, 0.4605, 0.8425], ["O", 0.8507, 0.3318, 0.9128], ["O", 0.8351, 0.6636, 0.6659], ["Ga", 0.9993, 0.3444, 0.6831], ["O", 0.1821, 0.1762, 0.7204], ["O", 0.2364, 0.7329, 0.8342], ["O", 0.2616, 0.2416, 0.901], ["Sc", 0.7269, 0.5152, 0.6965], ["Sc", 0.2621, 0.9413, 0.8197], ["O", 0.519, 0.3551, 0.717], ["O", 0.7079, 0.1821, 0.7844], ["Sc", 0.1932, 0.3113, 0.8051], ["Sc", 0.4333, 0.281, 0.8762], ["O", 0.8176, 0.6943, 0.8349], ["Ga", 0.5105, 0.1844, 0.6973], ["Ga", 0.568, 0.1085, 0.8632], ["O", 0.0652, 0.9606, 0.91], ["O", 0.498, 0.5148, 0.6674], ["Sc", 0.9555, 0.3238, 0.8759], ["Sc", 0.8454, 0.1533, 0.8127], ["Sc", 0.4507, 0.7333, 0.8185], ["Sc", 0.0146, 0.1744, 0.7453], ["Sc", 0.558, 0.5131, 0.7579], ["Sc", 0.8696, 0.9851, 0.9259], ["Sc", 0.0219, 0.7045, 0.7526], ["Sc", 0.3397, 0.3551, 0.699], ["Ga", 0.3023, 0.784, 0.8752], ["O", 0.6123, 0.4194, 0.8467], ["Sc", 0.8009, 0.5078, 0.8199], ["O", 0.566, 0.7021, 0.8541], ["Ga", 0.6492, 0.594, 0.8679], ["O", 0.1497, 0.866, 0.7816], ["O", 0.8278, 0.9981, 0.7299], ["O", 0.6588, 0.4319, 0.7852], ["O", 0.5579, 0.6716, 0.787], ["O", 0.5379, 0.1813, 0.899], ["O", 0.377, 0.3649, 0.7788], ["O", 0.6701, 0.8382, 0.961], ["O", 0.1016, 0.1198, 0.7805], ["O", 0.1677, 0.8308, 0.9615], ["O", 0.6458, 0.1583, 0.7226], ["Ga", 0.0015, 0.3272, 0.9385], ["O", 0.001, 0.9987, 0.964], ["O", 0.6656, 0.3362, 0.9606], ["O", 0.0199, 0.4976, 0.9622], ["O", 0.655, 0.329, 0.6677], ["O", 0.8392, 0.1717, 0.6665], ["O", 0.2061, 0.7017, 0.7333], ["O", 0.7543, 0.1529, 0.8552], ["O", 0.392, 0.5376, 0.7245], ["O", 0.5146, 0.0001, 0.9614], ["O", 0.6593, 0.8423, 0.6679], ["O", 0.8229, 0.6603, 0.9622], ["Sc", 0.3594, 0.6769, 0.7534], ["O", 0.6743, 0.668, 0.7174], ["Sc", 0.3197, 0.4165, 0.9258], ["Sc", 0.0969, 0.1178, 0.8719], ["O", 0.9712, 0.3169, 0.7234], ["O", 0.8615, 0.9179, 0.8798], ["O", 0.5058, 0.0121, 0.6687], ["O", 0.9669, 0.5447, 0.7857], ["O", 0.397, 0.1067, 0.7827], ["Sc", 0.6884, 0.9191, 0.8662], ["Ga", 0.5182, 0.8454, 0.9397], ["Ga", 0.7518, 0.7744, 0.8044], ["O", 0.2596, 0.5457, 0.7991], ["O", 0.3786, 0.7483, 0.9093], ["O", 0.8558, 0.5207, 0.7296], ["O", 0.3458, 0.0222, 0.7184], ["O", 0.4813, 0.9077, 0.8551], ["O", 0.1535, 0.4657, 0.9106], ["Sc", 0.2172, 0.0508, 0.7572], ["O", 0.7497, 0.9375, 0.8178], ["Sc", 0.6899, 0.0172, 0.6988], ["O", 0.3198, 0.1522, 0.9616], ["Sc", 0.3198, 0.8276, 0.6971], ["Sc", 0.4711, 0.2928, 0.809], ["Sc", 0.176, 0.6538, 0.9325], ["O", 0.1799, 0.8486, 0.6669], ["O", 0.3383, 0.18, 0.6677], ["O", 0.3468, 0.6822, 0.963], ["O", 0.3511, 0.6826, 0.6683]]}, "structure_after_r2scan": {"lattice_angstrom": [[9.228, 5.328, 0.0], [-9.228, 5.328, 0.0], [0.0, 0.0, 43.55]], "sites_fractional": [["Si", 0.9988, 0.5014, 0.6292], ["Si", 0.1668, 0.8347, 0.6291], ["Si", 0.9982, 0.9999, 0.6288], ["Si", 0.167, 0.3346, 0.6291], ["Si", 0.3349, 0.6685, 0.6302], ["Si", 0.3345, 0.1699, 0.6293], ["Si", 0.5007, 0.5037, 0.6293], ["Si", 0.6657, 0.8344, 0.6298], ["Si", 0.5004, 0.0019, 0.6302], ["Si", 0.6655, 0.3328, 0.6299], ["Si", 0.8342, 0.6675, 0.6296], ["Si", 0.8328, 0.1662, 0.6285], ["C", 0.1675, 0.6679, 0.6156], ["C", 0.3347, 0.0028, 0.6154], ["C", 0.1673, 0.1683, 0.6151], ["C", 0.3333, 0.5016, 0.6153], ["C", 0.4998, 0.8354, 0.6153], ["C", 0.5005, 0.336, 0.6154], ["C", 0.667, 0.6691, 0.6153], ["C", 0.8316, 0.9997, 0.6149], ["C", 0.6662, 0.1671, 0.6154], ["C", 0.8318, 0.4993, 0.615], ["C", 0.0004, 0.8339, 0.6147], ["C", 0.9999, 0.3337, 0.6149], ["Si", 0.1669, 0.6668, 0.5718], ["Si", 0.3337, 0.0005, 0.5717], ["Si", 0.167, 0.167, 0.5716], ["Si", 0.3333, 0.5003, 0.5717], ["Si", 0.4998, 0.8338, 0.5718], ["Si", 0.5001, 0.3339, 0.5717], ["Si", 0.6666, 0.6671, 0.5718], ["Si", 0.8326, 0.9994, 0.5715], ["Si", 0.6664, 0.1665, 0.5717], ["Si", 0.8328, 0.4995, 0.5717], ["Si", 1.0, 0.8331, 0.5715], ["Si", 0.9999, 0.3332, 0.5715], ["C", 0.1667, 0.5, 0.5571], ["C", 0.3333, 0.8333, 0.5571], ["C", 0.1667, 1.0, 0.5571], ["C", 0.3333, 0.3333, 0.5571], ["C", 0.5, 0.6667, 0.5571], ["C", 0.5, 0.1667, 0.5571], ["C", 0.6667, 0.5, 0.5571], ["C", 0.8333, 0.8333, 0.5571], ["C", 0.6667, 1.0, 0.5571], ["C", 0.8333, 0.3333, 0.5571], ["C", 0.0, 0.6667, 0.5571], ["C", 0.0, 0.1667, 0.5571], ["Si", 0.1667, 0.5, 0.5136], ["Si", 0.3333, 0.8333, 0.5136], ["Si", 0.1667, 1.0, 0.5136], ["Si", 0.3333, 0.3333, 0.5136], ["Si", 0.5, 0.6667, 0.5136], ["Si", 0.5, 0.1667, 0.5136], ["Si", 0.6667, 0.5, 0.5136], ["Si", 0.8333, 0.8333, 0.5136], ["Si", 0.6667, 1.0, 0.5136], ["Si", 0.8333, 0.3333, 0.5136], ["Si", 0.0, 0.6667, 0.5136], ["Si", 0.0, 0.1667, 0.5136], ["C", 0.1667, 0.6667, 0.4991], ["C", 0.3333, 0.0, 0.4991], ["C", 0.1667, 0.1667, 0.4991], ["C", 0.3333, 0.5, 0.4991], ["C", 0.5, 0.8333, 0.4991], ["C", 0.5, 0.3333, 0.4991], ["C", 0.6667, 0.6667, 0.4991], ["C", 0.8333, 0.0, 0.4991], ["C", 0.6667, 0.1667, 0.4991], ["C", 0.8333, 0.5, 0.4991], ["C", 0.0, 0.8333, 0.4991], ["C", 0.0, 0.3333, 0.4991], ["Si", 0.1667, 0.6667, 0.4558], ["Si", 0.3333, 0.0, 0.4558], ["Si", 0.1667, 0.1667, 0.4558], ["Si", 0.3333, 0.5, 0.4558], ["Si", 0.5, 0.8333, 0.4558], ["Si", 0.5, 0.3333, 0.4558], ["Si", 0.6667, 0.6667, 0.4558], ["Si", 0.8333, 0.0, 0.4558], ["Si", 0.6667, 0.1667, 0.4558], ["Si", 0.8333, 0.5, 0.4558], ["Si", 0.0, 0.8333, 0.4558], ["Si", 0.0, 0.3333, 0.4558], ["C", 1.0, 0.5, 0.4415], ["C", 0.1667, 0.8333, 0.4415], ["C", 0.0, 0.0, 0.4415], ["C", 0.1667, 0.3333, 0.4415], ["C", 0.3333, 0.6667, 0.4415], ["C", 0.3333, 0.1667, 0.4415], ["C", 0.5, 0.5, 0.4415], ["C", 0.6667, 0.8333, 0.4415], ["C", 0.5, 1.0, 0.4415], ["C", 0.6667, 0.3333, 0.4415], ["C", 0.8333, 0.6667, 0.4415], ["C", 0.8333, 0.1667, 0.4415], ["Si", 1.0, 0.5, 0.398], ["Si", 0.1667, 0.8333, 0.398], ["Si", 0.0, 0.0, 0.398], ["Si", 0.1667, 0.3333, 0.398], ["Si", 0.3333, 0.6667, 0.398], ["Si", 0.3333, 0.1667, 0.398], ["Si", 0.5, 0.5, 0.398], ["Si", 0.6667, 0.8333, 0.398], ["Si", 0.5, 1.0, 0.398], ["Si", 0.6667, 0.3333, 0.398], ["Si", 0.8333, 0.6667, 0.398], ["Si", 0.8333, 0.1667, 0.398], ["C", 0.1667, 0.6667, 0.3835], ["C", 0.3333, 0.0, 0.3835], ["C", 0.1667, 0.1667, 0.3835], ["C", 0.3333, 0.5, 0.3835], ["C", 0.5, 0.8333, 0.3835], ["C", 0.5, 0.3333, 0.3835], ["C", 0.6667, 0.6667, 0.3835], ["C", 0.8333, 0.0, 0.3835], ["C", 0.6667, 0.1667, 0.3835], ["C", 0.8333, 0.5, 0.3835], ["C", 0.0, 0.8333, 0.3835], ["C", 0.0, 0.3333, 0.3835], ["H", 0.1667, 0.6667, 0.3589], ["H", 0.3333, 0.0, 0.3589], ["H", 0.1667, 0.1667, 0.3589], ["H", 0.3333, 0.5, 0.3589], ["H", 0.5, 0.8333, 0.3589], ["H", 0.5, 0.3333, 0.3589], ["H", 0.6667, 0.6667, 0.3589], ["H", 0.8333, 0.0, 0.3589], ["H", 0.6667, 0.1667, 0.3589], ["H", 0.8333, 0.5, 0.3589], ["H", 0.0, 0.8333, 0.3589], ["H", 0.0, 0.3333, 0.3589], ["Si", 0.0011, 0.4973, 1.0], ["Si", 0.1661, 0.8303, 0.9999], ["Si", 0.9983, 0.9987, 0.0016], ["Si", 0.1654, 0.3305, 0.0002], ["Si", 0.335, 0.6666, 0.0008], ["Si", 0.3312, 0.1633, 0.9994], ["Si", 0.4972, 0.4972, 0.9987], ["Si", 0.6669, 0.8307, 0.9994], ["Si", 0.5005, 0.9977, 0.9998], ["Si", 0.6656, 0.3326, 0.9989], ["Si", 0.8315, 0.6643, 0.9992], ["Si", 0.8337, 0.1649, 0.0002], ["C", 0.1665, 0.6651, 0.0143], ["C", 0.3336, 0.9976, 0.0139], ["C", 0.1666, 0.1655, 0.0148], ["C", 0.3324, 0.4981, 0.0139], ["C", 0.5016, 0.8327, 0.0145], ["C", 0.4986, 0.3313, 0.0134], ["C", 0.6647, 0.664, 0.0138], ["C", 0.8315, 0.9979, 0.0145], ["C", 0.6665, 0.1662, 0.0135], ["C", 0.8337, 0.4981, 0.0136], ["C", 0.9994, 0.831, 0.0142], ["C", 0.9993, 0.3309, 0.0146], ["Si", 0.1664, 0.6665, 0.0577], ["Si", 0.3334, 0.9995, 0.0575], ["Si", 0.1669, 0.1667, 0.0579], ["Si", 0.3334, 0.4995, 0.0575], ["Si", 0.5005, 0.8332, 0.0578], ["Si", 0.4996, 0.3329, 0.0572], ["Si", 0.6659, 0.666, 0.0573], ["Si", 0.8326, 0.9995, 0.0578], ["Si", 0.6665, 0.1668, 0.0574], ["Si", 0.8332, 0.4995, 0.0573], ["Si", 0.9997, 0.8325, 0.0576], ["Si", 0.9997, 0.3327, 0.0578], ["C", 0.1667, 0.5, 0.0721], ["C", 0.3333, 0.8333, 0.0721], ["C", 0.1667, 1.0, 0.0721], ["C", 0.3333, 0.3333, 0.0721], ["C", 0.5, 0.6667, 0.0721], ["C", 0.5, 0.1667, 0.0721], ["C", 0.6667, 0.5, 0.0721], ["C", 0.8333, 0.8333, 0.0721], ["C", 0.6667, 1.0, 0.0721], ["C", 0.8333, 0.3333, 0.0721], ["C", 0.0, 0.6667, 0.0721], ["C", 0.0, 0.1667, 0.0721], ["Si", 0.1667, 0.5, 0.1156], ["Si", 0.3333, 0.8333, 0.1156], ["Si", 0.1667, 1.0, 0.1156], ["Si", 0.3333, 0.3333, 0.1156], ["Si", 0.5, 0.6667, 0.1156], ["Si", 0.5, 0.1667, 0.1156], ["Si", 0.6667, 0.5, 0.1156], ["Si", 0.8333, 0.8333, 0.1156], ["Si", 0.6667, 1.0, 0.1156], ["Si", 0.8333, 0.3333, 0.1156], ["Si", 0.0, 0.6667, 0.1156], ["Si", 0.0, 0.1667, 0.1156], ["C", 0.1667, 0.6667, 0.1301], ["C", 0.3333, 0.0, 0.1301], ["C", 0.1667, 0.1667, 0.1301], ["C", 0.3333, 0.5, 0.1301], ["C", 0.5, 0.8333, 0.1301], ["C", 0.5, 0.3333, 0.1301], ["C", 0.6667, 0.6667, 0.1301], ["C", 0.8333, 0.0, 0.1301], ["C", 0.6667, 0.1667, 0.1301], ["C", 0.8333, 0.5, 0.1301], ["C", 0.0, 0.8333, 0.1301], ["C", 0.0, 0.3333, 0.1301], ["Si", 0.1667, 0.6667, 0.1735], ["Si", 0.3333, 0.0, 0.1735], ["Si", 0.1667, 0.1667, 0.1735], ["Si", 0.3333, 0.5, 0.1735], ["Si", 0.5, 0.8333, 0.1735], ["Si", 0.5, 0.3333, 0.1735], ["Si", 0.6667, 0.6667, 0.1735], ["Si", 0.8333, 0.0, 0.1735], ["Si", 0.6667, 0.1667, 0.1735], ["Si", 0.8333, 0.5, 0.1735], ["Si", 0.0, 0.8333, 0.1735], ["Si", 0.0, 0.3333, 0.1735], ["C", 1.0, 0.5, 0.1878], ["C", 0.1667, 0.8333, 0.1878], ["C", 0.0, 0.0, 0.1878], ["C", 0.1667, 0.3333, 0.1878], ["C", 0.3333, 0.6667, 0.1878], ["C", 0.3333, 0.1667, 0.1878], ["C", 0.5, 0.5, 0.1878], ["C", 0.6667, 0.8333, 0.1878], ["C", 0.5, 1.0, 0.1878], ["C", 0.6667, 0.3333, 0.1878], ["C", 0.8333, 0.6667, 0.1878], ["C", 0.8333, 0.1667, 0.1878], ["Si", 1.0, 0.5, 0.2313], ["Si", 0.1667, 0.8333, 0.2313], ["Si", 0.0, 0.0, 0.2313], ["Si", 0.1667, 0.3333, 0.2313], ["Si", 0.3333, 0.6667, 0.2313], ["Si", 0.3333, 0.1667, 0.2313], ["Si", 0.5, 0.5, 0.2313], ["Si", 0.6667, 0.8333, 0.2313], ["Si", 0.5, 1.0, 0.2313], ["Si", 0.6667, 0.3333, 0.2313], ["Si", 0.8333, 0.6667, 0.2313], ["Si", 0.8333, 0.1667, 0.2313], ["C", 0.1667, 0.6667, 0.2457], ["C", 0.3333, 0.0, 0.2457], ["C", 0.1667, 0.1667, 0.2457], ["C", 0.3333, 0.5, 0.2457], ["C", 0.5, 0.8333, 0.2457], ["C", 0.5, 0.3333, 0.2457], ["C", 0.6667, 0.6667, 0.2457], ["C", 0.8333, 0.0, 0.2457], ["C", 0.6667, 0.1667, 0.2457], ["C", 0.8333, 0.5, 0.2457], ["C", 0.0, 0.8333, 0.2457], ["C", 0.0, 0.3333, 0.2457], ["H", 0.1667, 0.6667, 0.2703], ["H", 0.3333, 0.0, 0.2703], ["H", 0.1667, 0.1667, 0.2703], ["H", 0.3333, 0.5, 0.2703], ["H", 0.5, 0.8333, 0.2703], ["H", 0.5, 0.3333, 0.2703], ["H", 0.6667, 0.6667, 0.2703], ["H", 0.8333, 0.0, 0.2703], ["H", 0.6667, 0.1667, 0.2703], ["H", 0.8333, 0.5, 0.2703], ["H", 0.0, 0.8333, 0.2703], ["H", 0.0, 0.3333, 0.2703], ["O", 0.1634, 0.3378, 0.6676], ["O", 0.7837, 0.6241, 0.8967], ["Ga", 0.1602, 0.994, 0.9452], ["Sc", 0.5209, 0.0401, 0.7625], ["O", 0.1268, 0.734, 0.8944], ["Ga", 0.0962, 0.5501, 0.8141], ["O", 0.1601, 0.3299, 0.9623], ["Sc", 0.9726, 0.7898, 0.8791], ["O", 0.9781, 0.1751, 0.9071], ["O", 0.0237, 0.2227, 0.8423], ["O", 0.4273, 0.1193, 0.8416], ["Sc", 0.1452, 0.9969, 0.6907], ["O", 0.2993, 0.271, 0.8389], ["O", 0.9967, 0.4935, 0.6666], ["O", 0.8315, 0.7384, 0.7699], ["O", 0.8395, 0.1687, 0.9619], ["O", 0.9998, 0.001, 0.6657], ["O", 0.4983, 0.8256, 0.7188], ["O", 0.5038, 0.4641, 0.9005], ["Sc", 0.8432, 0.3442, 0.7549], ["O", 0.0245, 0.8679, 0.726], ["O", 0.4913, 0.4901, 0.9607], ["O", 0.9848, 0.2794, 0.7813], ["O", 0.4369, 0.8438, 0.7826], ["O", 0.1162, 0.9467, 0.8492], ["Ga", 0.8303, 0.8214, 0.7328], ["O", 0.6651, 0.9742, 0.9119], ["Ga", 0.5159, 0.6749, 0.6932], ["Sc", 0.6724, 0.5108, 0.9352], ["Sc", 0.6657, 0.1731, 0.9325], ["O", 0.9468, 0.4527, 0.8421], ["O", 0.846, 0.3269, 0.9128], ["O", 0.8326, 0.6603, 0.6663], ["Ga", 0.9977, 0.3399, 0.6831], ["O", 0.1794, 0.1693, 0.7208], ["O", 0.2302, 0.7259, 0.8341], ["O", 0.2536, 0.2287, 0.9018], ["Sc", 0.7207, 0.5091, 0.6961], ["Sc", 0.2515, 0.932, 0.8199], ["O", 0.5138, 0.3469, 0.7172], ["O", 0.7011, 0.1767, 0.7851], ["Sc", 0.1863, 0.3022, 0.8052], ["Sc", 0.4249, 0.2691, 0.8765], ["O", 0.8087, 0.6841, 0.8346], ["Ga", 0.5075, 0.1778, 0.6971], ["Ga", 0.5614, 0.0989, 0.8631], ["O", 0.0549, 0.9499, 0.9108], ["O", 0.4968, 0.5093, 0.6675], ["Sc", 0.949, 0.3169, 0.8759], ["Sc", 0.8379, 0.1432, 0.8129], ["Sc", 0.4466, 0.7263, 0.818], ["Sc", 0.0101, 0.1657, 0.7451], ["Sc", 0.5495, 0.5018, 0.7577], ["Sc", 0.8654, 0.9817, 0.9267], ["Sc", 0.0153, 0.6936, 0.7519], ["Sc", 0.3353, 0.3477, 0.6985], ["Ga", 0.2966, 0.7764, 0.875], ["O", 0.6062, 0.4083, 0.8468], ["Sc", 0.7933, 0.498, 0.8195], ["O", 0.5574, 0.6917, 0.8547], ["Ga", 0.6401, 0.5824, 0.8674], ["O", 0.1405, 0.8537, 0.7817], ["O", 0.8232, 0.9901, 0.7295], ["O", 0.6499, 0.4227, 0.7853], ["O", 0.5516, 0.6599, 0.7874], ["O", 0.5327, 0.1718, 0.899], ["O", 0.3683, 0.3544, 0.7788], ["O", 0.6681, 0.8358, 0.9613], ["O", 0.0936, 0.1086, 0.7806], ["O", 0.1661, 0.8302, 0.9614], ["O", 0.6427, 0.1515, 0.7229], ["Ga", 0.9984, 0.325, 0.9387], ["O", 0.9995, 0.9992, 0.9641], ["O", 0.6625, 0.3331, 0.9607], ["O", 0.0174, 0.4948, 0.9623], ["O", 0.6532, 0.3244, 0.6679], ["O", 0.8369, 0.1681, 0.6669], ["O", 0.202, 0.6962, 0.7331], ["O", 0.748, 0.1437, 0.8554], ["O", 0.3861, 0.5292, 0.7243], ["O", 0.5127, 0.9968, 0.9617], ["O", 0.6572, 0.8375, 0.668], ["O", 0.8192, 0.6559, 0.9621], ["Sc", 0.3537, 0.6691, 0.7531], ["O", 0.6672, 0.66, 0.7175], ["Sc", 0.3131, 0.407, 0.9262], ["Sc", 0.0864, 0.1076, 0.8723], ["O", 0.9711, 0.3118, 0.7234], ["O", 0.8594, 0.9167, 0.8797], ["O", 0.5039, 0.0076, 0.6689], ["O", 0.9603, 0.5347, 0.7852], ["O", 0.3867, 0.0945, 0.7833], ["Sc", 0.6824, 0.9096, 0.8664], ["Ga", 0.5149, 0.8411, 0.94], ["Ga", 0.7463, 0.7657, 0.8038], ["O", 0.2534, 0.5382, 0.799], ["O", 0.3743, 0.7481, 0.9097], ["O", 0.8466, 0.5096, 0.7296], ["O", 0.3428, 0.0158, 0.7187], ["O", 0.4763, 0.8983, 0.8551], ["O", 0.1516, 0.4627, 0.911], ["Sc", 0.2096, 0.04, 0.7573], ["O", 0.7391, 0.9258, 0.8178], ["Sc", 0.6862, 0.0105, 0.6982], ["O", 0.3173, 0.1512, 0.9618], ["Sc", 0.3165, 0.8211, 0.6967], ["Sc", 0.4631, 0.2828, 0.8091], ["Sc", 0.1736, 0.6525, 0.9332], ["O", 0.1782, 0.845, 0.6669], ["O", 0.3359, 0.1748, 0.6679], ["O", 0.3447, 0.6802, 0.9631], ["O", 0.3486, 0.6776, 0.6682]]}, "definitions": "The barrier for holes is the channel's valence edge less the insulator's, and that for electrons is the insulator's conduction edge less the channel's. By our own rule, the glass's valence edge passes over one filled level for every 20 anions, which in oxides usually puts it 0.2 to 0.7 eV under the highest, and with nitrogen can put it further. Its conduction edge passes over up to as many empty levels that are spread over fewer than ten atoms.", "run_times": ["r²SCAN and HSE06 on the channel's crystal (8 atoms): 8 s on 16 vCPUs (Intel Xeon).", "melt, quench and vibrations of the glass with PET-MAD, 6 runs (110 atoms): 2,546 to 2,725 s each on 4 vCPUs (Intel Xeon).", "r²SCAN relaxation of the glass in the DFT code, 6 runs (110 atoms): 106 to 721 s each on 16 vCPUs (AMD EPYC, Intel Xeon).", "levels of the glass in the DFT code, once with HSE06 and twice with dielectric-dependent PBE0, 6 runs (110 atoms): 258 to 551 s each on 16 vCPUs (AMD EPYC, Intel Xeon).", "melt and quench of the insulator on the channel with PET-MAD, 10 runs (280 atoms): 1,276 to 1,896 s each on 16 vCPUs (AMD EPYC).", "r²SCAN relaxation of the stack in the DFT code, 10 runs (376 atoms): 144 to 460 s each on 16 vCPUs (Intel Xeon)."]}